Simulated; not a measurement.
{"material": "amorphous Zn₅₇In₂₉Mg₈Ga₆ oxide", "family": "amorphous oxide semiconductors", "design": {"base": "Zn", "second": "Ga", "second_percent": 6, "third": "In", "third_percent": 29, "fourth": "Mg", "fourth_percent": 8}, "nominal_atomic_percent": {"Ga": 2.76, "In": 13.33, "Mg": 3.68, "O": 54.02, "Zn": 26.21}, "method": "One cell of this glass, which learned potentials quenched from the melt and DFT then relaxed. One cell's values scatter about the glass's. Springs kept the hot anions from pairing. So fast a quench leaves more disorder than a real glass has, and the composition may really crystallise or unmix. VASP then calculated the cells in r²SCAN+rVV10 at one k-point, without spin. A cell counts as relaxed if no force is over 0.15 eV/Å. A learned potential proposes how the ions follow a strain or a field, and directions in which it slides are pinned. That can leave one cell's modulus a fifth too high. The moduli are Voigt's averages, an upper bound. Neighbours are counted within 1.32 times the cation's usual distance to its three nearest anions, and their means are over the cations. The mean bond length averages each kind of bond's median. The formation energy is from the elements' crystals and molecules, whose runs had their own cutoff and k-meshes, with no correction. The electrons' responses are plain r²SCAN's. ε∞ is from our DFT code, by perturbation theory on a 3×3×3 mesh, with the cells as VASP had relaxed them. The ions' part of κ is VASP's, with Born charges from a finite field at one k-point. The spectrum is VASP's, of independent electrons on a 3×3×3 mesh, with the empty bands raised by HSE06's shift. Tauc's line is fitted where α is 30,000 to 200,000 per cm, and no gap is given where it ends well below the cells' lowest transitions. The index is at 633 nm, from our DFT code's ε∞, with that spectrum's dispersion.", "check_against_measurements": {"summary": "Against measurements on dense films and bulk glasses of oxides and oxynitrides, this method's mean error, and its root-mean-square error in a change, were: density 1% low and 5% (45 cases); Young's modulus 18% low and 21% (29 cases); index 1% high and 3% (34 cases); dielectric constant κ 3% low and 37% (76 cases); Tauc gap 13% low and 23% (31 cases, and 1 with no value). Over amorphous materials of all sorts, they were 1% high and 2% for 50 bond lengths, and 1% high and 13% for 53 coordination numbers. No formation energy or thermal conductivity was compared. Those cases had ε∞ from VASP's finite field at one k-point, so the index and κ with our DFT code's ε∞ haven't been compared with measurements.", "properties": {"density": {"bar": "met", "least_change_taken_as_resolved": "12%"}, "Young's modulus": {"bar": "missed, with an error in a change of 21% (23% among films), against a bar of 11% and 64% for predicting no change", "least_change_taken_as_resolved": "26%"}, "refractive index": {"bar": "missed, with an error in a change of 4.1% among films, against a bar of 3.5% and 19% for predicting no change", "least_change_taken_as_resolved": "7%"}, "dielectric constant κ": {"bar": "missed, with an error in a change of 37% (45% among films), against a bar of 15% and 90% for predicting no change", "least_change_taken_as_resolved": "57%"}, "mean bond length": {"bar": "missed, with an error in a change of 2.7% among films, against a bar of 2% and 22% for predicting no change", "least_change_taken_as_resolved": "4%"}, "mean coordination number": {"bar": "missed, with an error in a change of 13% (15% among films), against a bar of 10% and 69% for predicting no change", "least_change_taken_as_resolved": "17%"}}}, "atoms_in_the_cell": {"Ga": 2, "In": 14, "Mg": 4, "O": 54, "Zn": 26}, "density_g_per_cm3": 5.935, "youngs_modulus_gpa": 108.243, "mean_coordination": 4.696, "mean_bond_length_angstrom": 2.05, "formation_energy_ev_per_atom": -1.732, "static_dielectric_constant": 12.972, "refractive_index": 2.208, "bulk_modulus_gpa": 118.744, "shear_modulus_gpa": 40.147, "electronic_dielectric_constant": 4.434, "hse06_gap_between_levels_at_gamma_ev": 1.582, "failures": [], "structure_from_the_learned_potential": {"cubic_cell_side_angstrom": 10.749, "positions_angstrom": {"Ga": [[4.746, 8.017, 9.718], [9.562, 7.55, 7.318]], "In": [[6.041, 5.278, 3.987], [2.153, 10.07, 3.573], [2.119, 8.733, 0.486], [0.84, 6.138, 2.682], [4.173, 3.089, 9.502], [0.401, 0.705, 0.138], [4.145, 6.053, 7.046], [9.771, 9.172, 2.592], [6.894, 8.078, 1.557], [5.842, 2.846, 1.726], [1.784, 5.797, 9.869], [4.432, 10.69, 1.253], [9.343, 4.189, 7.944], [2.278, 3.11, 1.579]], "Mg": [[6.992, 0.657, 9.932], [9.303, 9.197, 10.182], [1.179, 2.967, 8.705], [6.568, 0.004, 4.389]], "O": [[10.662, 4.984, 9.356], [0.626, 8.088, 3.327], [0.119, 10.692, 3.735], [0.244, 0.558, 6.999], [8.59, 4.878, 0.526], [9.561, 2.245, 4.603], [3.406, 7.008, 10.559], [2.76, 1.849, 8.332], [5.612, 10.359, 7.342], [6.19, 1.786, 5.316], [9.465, 10.543, 0.986], [3.15, 0.69, 4.908], [5.677, 0.917, 2.769], [7.786, 6.697, 3.728], [0.229, 8.41, 6.649], [5.419, 6.757, 2.432], [4.767, 4.22, 7.79], [1.564, 5.724, 4.847], [2.61, 5.177, 2.096], [5.608, 9.043, 4.731], [8.154, 10.282, 5.536], [9.833, 5.845, 6.632], [2.912, 8.581, 4.894], [4.381, 6.026, 5.007], [4.573, 3.644, 3.435], [10.074, 4.988, 3.543], [8.061, 2.525, 7.564], [2.848, 9.97, 7.406], [1.916, 10.733, 1.397], [10.314, 2.111, 9.522], [1.685, 2.97, 3.646], [5.178, 7.554, 7.998], [7.532, 5.167, 8.582], [0.799, 6.938, 0.631], [3.55, 8.994, 2.217], [7.826, 7.843, 6.719], [3.967, 2.005, 0.845], [7.551, 1.981, 0.624], [2.274, 6.207, 7.878], [2.311, 3.814, 10.232], [8.359, 10.456, 8.886], [0.457, 3.545, 6.894], [9.089, 7.585, 9.079], [5.259, 4.373, 0.295], [7.308, 4.589, 5.594], [6.312, 7.227, 10.409], [7.248, 3.817, 2.965], [3.882, 9.617, 10.145], [7.722, 9.544, 3.0], [8.935, 7.84, 1.071], [5.533, 1.585, 9.067], [6.378, 10.015, 0.544], [0.613, 9.571, 9.84], [0.182, 2.494, 1.34]], "Zn": [[1.038, 9.639, 7.911], [8.538, 5.163, 2.399], [4.251, 9.52, 6.113], [0.257, 3.622, 4.887], [9.43, 1.125, 8.041], [7.428, 8.341, 4.824], [4.244, 5.845, 1.192], [7.111, 7.089, 8.428], [7.636, 0.335, 1.713], [1.032, 5.404, 6.72], [8.85, 5.718, 5.017], [9.685, 6.377, 10.537], [6.218, 1.47, 7.198], [0.015, 1.798, 3.118], [2.197, 0.995, 6.612], [6.582, 4.041, 7.292], [4.046, 0.183, 8.608], [6.856, 5.193, 10.398], [1.296, 7.686, 5.254], [4.473, 1.917, 4.325], [9.857, 0.372, 5.424], [4.368, 7.878, 3.752], [7.745, 2.83, 4.721], [7.441, 9.746, 7.28], [3.027, 4.656, 4.081], [9.248, 3.018, 0.3]]}}, "structure_relaxed_by_dft": {"cubic_cell_side_angstrom": 10.724, "positions_angstrom": {"Ga": [[4.722, 8.028, 9.667], [9.542, 7.522, 7.302]], "In": [[6.039, 5.263, 3.954], [2.16, 10.036, 3.592], [2.109, 8.713, 0.502], [0.856, 6.125, 2.697], [4.154, 3.103, 9.481], [0.411, 0.708, 0.13], [4.092, 6.069, 6.998], [9.756, 9.14, 2.585], [6.874, 8.069, 1.542], [5.826, 2.836, 1.711], [1.768, 5.805, 9.843], [4.416, 10.664, 1.255], [9.3, 4.169, 7.923], [2.272, 3.12, 1.579]], "Mg": [[6.961, 0.649, 9.896], [9.287, 9.172, 10.165], [1.155, 2.982, 8.707], [6.556, 10.714, 4.369]], "O": [[10.647, 4.957, 9.311], [0.647, 8.076, 3.331], [0.126, 10.656, 3.722], [0.25, 0.551, 6.987], [8.567, 4.859, 0.505], [9.537, 2.22, 4.58], [3.39, 7.009, 10.516], [2.726, 1.848, 8.347], [5.624, 10.323, 7.398], [6.169, 1.762, 5.301], [9.46, 10.519, 0.986], [3.098, 0.735, 4.88], [5.674, 0.908, 2.757], [7.794, 6.682, 3.697], [0.203, 8.422, 6.612], [5.428, 6.738, 2.412], [4.704, 4.246, 7.761], [1.575, 5.716, 4.864], [2.619, 5.183, 2.099], [5.609, 9.015, 4.742], [8.137, 10.257, 5.526], [9.808, 5.814, 6.62], [2.929, 8.563, 4.921], [4.387, 6.016, 4.974], [4.579, 3.634, 3.415], [10.069, 4.968, 3.534], [8.032, 2.514, 7.531], [2.852, 9.938, 7.404], [1.911, 10.715, 1.411], [10.272, 2.105, 9.497], [1.689, 2.989, 3.636], [5.137, 7.579, 7.927], [7.497, 5.15, 8.549], [0.787, 6.921, 0.645], [3.547, 8.962, 2.223], [7.801, 7.811, 6.703], [3.946, 2.0, 0.839], [7.52, 1.974, 0.601], [2.239, 6.267, 7.858], [2.3, 3.83, 10.217], [8.346, 10.423, 8.878], [0.453, 3.512, 6.882], [9.075, 7.563, 9.064], [5.235, 4.364, 0.286], [7.288, 4.578, 5.57], [6.284, 7.217, 10.36], [7.242, 3.793, 2.946], [3.852, 9.62, 10.131], [7.71, 9.528, 2.991], [8.906, 7.831, 1.06], [5.525, 1.624, 9.041], [6.357, 9.985, 0.532], [0.613, 9.539, 9.825], [0.189, 2.503, 1.327]], "Zn": [[1.043, 9.611, 7.901], [8.546, 5.116, 2.378], [4.299, 9.392, 6.2], [0.255, 3.591, 4.884], [9.408, 1.11, 8.013], [7.43, 8.309, 4.814], [4.23, 5.851, 1.172], [7.074, 7.074, 8.402], [7.629, 0.342, 1.706], [1.029, 5.366, 6.728], [8.846, 5.703, 4.995], [9.66, 6.36, 10.52], [6.216, 1.454, 7.181], [0.013, 1.779, 3.091], [2.201, 0.994, 6.603], [6.522, 4.041, 7.256], [4.026, 0.212, 8.609], [6.83, 5.187, 10.367], [1.315, 7.663, 5.279], [4.464, 1.909, 4.306], [9.858, 0.344, 5.407], [4.365, 7.85, 3.754], [7.727, 2.808, 4.716], [7.445, 9.71, 7.269], [3.03, 4.634, 4.088], [9.219, 3.002, 0.285]]}}, "run_times": ["r²SCAN response to a field in our DFT code, 4 runs (98 to 100 atoms): 27 to 28 s each on one H100."]}